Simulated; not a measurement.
{"formula": "Ta2PtSe4S2", "space_group": "C2/m", "property": "relaxed structure and formation energy", "method": {"name": "r²SCAN+rVV10", "program": "our DFT code", "known_error": "On layered crystals in our tests, it missed measured formation enthalpies by 0.08 eV per atom and volumes by 1.9% on average. Its competing phases and elements may have used any of our builds. Put on one zero, their energies agreed within 0.13 meV per atom in nine of ten, but about one magnetic run in fifty ended in another state."}, "notes": ["A learned potential took the relaxation's first steps, and DFT finished it. No distortion of lower symmetry was looked for, except any that an order of spins or orbitals brings, so the crystal may be unstable against one.", "The values with spin–orbit coupling rest on a further run, with no atom moved. All the others leave it out. In our tests on six compounds, our DFT code and VASP differed by 0.01 eV per atom on average in the coupling's effect on the formation energy.", "The hull is built from a list of measured and predicted phases of these elements, in the same method. Most of those were relaxed by a learned potential and then loosely by DFT, which in a few left the potential's cell as it was.", "In our tests the cohesive energies of 22 transition metals missed by 0.4 eV per atom on average, and a compound carries its elements' errors in proportion.", "The states at the Fermi level are averaged over about 0.1 eV.", "A label such as Se1 counts that element's sites, in the structure's order.", "The formation energy is relative to fcc Pt, bcc Ta, trigonal Se and orthorhombic S₈.", "Our list of phases has no other structure of this formula, so none was compared."], "values": {"formation_energy_eV_per_atom": -0.856, "energy_above_hull_meV_per_atom": 13, "cohesive_energy_eV_per_atom": 5.27, "band_gap_eV": 0.0, "states_at_fermi_level_per_eV_per_atom": 0.13, "unenhanced_sommerfeld_coefficient_mJ_per_K2_per_mol_of_atoms": 0.3, "density_g_per_cm3": 8.15, "volume_Å3_per_atom": 21.22, "magnetic_order": "none", "formation_energy_with_spin_orbit_eV_per_atom": -0.846, "band_gap_with_spin_orbit_eV": 0.0, "states_at_fermi_level_with_spin_orbit_per_eV_per_atom": 0.13, "dimensions_of_bonding": 2, "is_polar": false, "nearest_neighbours_Å": {"Pt–S": 2.33, "Pt–Se": 2.46, "Ta–S": 2.48, "Ta–Se": 2.61}, "neighbours": {"Pt": "2 S at 2.33 Å, 2 Se at 2.46 Å and 4 Ta at 3.26 Å [PtS₂Se₂ square, angles 85 to 95°]", "Ta": "2 S at 2.48 Å, 5 Se (2 at 2.61, 2 at 2.62 and 1 at 2.74 Å) and 2 Pt at 3.26 Å", "Se1": "1 Pt at 2.46 Å and 2 Ta at 2.61 Å", "Se2": "3 Ta (2 at 2.62 and 1 at 2.74 Å)", "S": "1 Pt at 2.33 Å and 2 Ta at 2.48 Å"}, "shortest_distances_of_other_pairs_Å": {"Pt–Pt": 3.34, "Ta–Ta": 3.34}, "lowest_mixture_of_other_formulas": [{"formula": "Ta2PtSe6", "space_group": "C2/m", "share_of_atoms": 0.38, "formation_energy_eV_per_atom": -0.783, "structure_is_by_analogy": true}, {"formula": "Ta27S50", "space_group": "P1", "share_of_atoms": 0.342, "formation_energy_eV_per_atom": -1.245, "structure_is_from": "the Materials Project"}, {"formula": "PtSe2", "space_group": "P-3m1", "share_of_atoms": 0.207, "formation_energy_eV_per_atom": -0.443, "structure_is_from": "the Materials Project"}, {"formula": "TaSe3", "space_group": "P2_1/m", "share_of_atoms": 0.071, "formation_energy_eV_per_atom": -0.762, "structure_is_from": "the Materials Project"}], "energy_above_that_mixture_meV_per_atom": 13}, "structure": {"cell": {"a": 12.41, "b": 3.339, "c": 10.179, "beta": 115.07}, "sites": [["Pt", "2a", 0, 0, 0], ["Ta", "4i", 0.3242, 0, 0.7145], ["Se", "4i", 0.0021, 0, 0.2427], ["Se", "4i", 0.3391, 0, 0.4536], ["S", "4i", 0.2065, 0, 0.1249]], "relaxed_in": "r²SCAN+rVV10", "before_relaxation": {"source": "a calculated one from the Open Quantum Materials Database", "space_group": "C2/m", "cell": {"a": 13.442, "b": 3.358, "c": 10.767, "beta": 119.64}, "sites": [["Pt", "2a", 0, 0, 0], ["Ta", "4i", 0.3261, 0, 0.7129], ["Se", "4i", 0.0072, 0, 0.2354], ["Se", "4i", 0.3343, 0, 0.4619], ["S", "4i", 0.2006, 0, 0.1356]]}}, "notes_on_the_results": {"notes": ["Through its 2 Se and 2 S, Pt shares edges with 4 Ta. Through its 5 Se and 2 S, Ta shares faces with 2 Ta, and edges with 2 Pt and 2 Ta.", "The strongest bonds, judged by their lengths, form layers, and the shortest contact between those is S–S at 3.57 Å.", "No lower state came from starting with parallel spins.", "It has no gap, as the valence and conduction bands overlap, by at least 0.65 eV.", "With spin–orbit coupling it has no gap, as the valence and conduction bands overlap by at least 0.67 eV. Without it there is none, as they overlap by at least 0.65 eV. The two overlaps come from different k-points, so a change in them needn't all be the coupling's."]}, "run_times": {"relaxation_and_ground_state": ["The learned potential PET-MAD, first guess at the structure, which DFT may not use (9 atoms): 15 s on 4 vCPUs (AMD EPYC).", "Our DFT code, r²SCAN+rVV10 single point, 2 runs (9 atoms): 12 s (225 k-points, light settings) and 19 s (54 k-points, spin-polarised) on 4 vCPUs (AMD EPYC).", "Our DFT code, r²SCAN+rVV10 single point, 2 runs (9 atoms, 225 k-points, spin-polarised, light settings): 10 to 11 s each on 16 vCPUs (AMD EPYC).", "Our DFT code, r²SCAN+rVV10 relaxation, 2 runs (9 atoms): 20 s (225 k-points, 8 steps) and 24 s (480 k-points, 5 steps) on 16 vCPUs (AMD EPYC).", "Our DFT code, r²SCAN+rVV10 single point with band energies, 4 runs (9 atoms, 288 k-points): from 9 s (bands at 21 k-points) to 26 s (bands at 1,103 k-points) on 16 vCPUs (AMD EPYC), summing to 61 s.", "Our DFT code, r²SCAN+rVV10 single point with density of states (9 atoms, 108 k-points, 864-point k-mesh for the density of states): 11 s on 16 vCPUs (AMD EPYC).", "Our DFT code, r²SCAN+rVV10+SOC single point with density of states (9 atoms, 108 k-points, 864-point k-mesh for the density of states): 34 s on 16 vCPUs (AMD EPYC).", "Our DFT code, r²SCAN+rVV10+SOC single point with band energies (9 atoms, 108 k-points, bands at 12 k-points): 14 s on 16 vCPUs (AMD EPYC).", "Together these used 52 vCPU-minutes."]}}